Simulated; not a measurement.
{"formula": "Mg2Al2Se5", "space_group": "P-3m1", "property": "point defect", "of": {"defect": "Li on Mg's site"}, "method": {"name": "r²SCAN+rVV10 supercell at one k-point, searched from several starting structures in PBEsol, corrected for its size, and set against HSE06's band edges", "program": "VASP 6.6.1, with our DFT code for the band edges and the permittivity, and pydefect 0.10.1 for the correction", "known_error": "Twenty-four acceptors' levels were 0.26 eV from measured ones on average, and mostly too deep, and localised holes were up to 0.8 eV too deep; formation energies were 0.5 eV off for Schottky and Frenkel pairs, nearly all in halides, and a like calculation of neutral oxygen vacancies was 0.8 eV off."}, "notes": ["Charges from +1 to −1 were calculated, in a supercell of 63 atoms whose images lie 10.2 Å apart. There, at one mean-value k-point, away from Γ, VASP relaxed nine defect structures with PBEsol, and then, with r²SCAN+rVV10, the best at each charge that the defect held. A relaxation stops, often at its first step in the second functional, once it is predicted to gain under 4 meV more in the first or 8 meV in the second, and that gain is counted. One that runs out of steps may have up to 50 meV left. The size correction (after Kumagai and Oba) uses a static permittivity of 7.3 to 10.5 by axis.", "The remaining notes are on the crystal's structure and ground state.", "The gap in r²SCAN+rVV10 is typically 20 to 30% too narrow, by our tests."], "caution": "Some of these results are doubtful; see the notes after them.", "values": {"host_band_gap_eV": 2.13, "stable_charges": [0, -1], "further_charges_may_be_stable": true, "transition_levels": [{"charges": "0/-1", "above_valence_band_eV": 0.56, "below_conduction_band_eV": 1.57, "kind": "hole localised at the defect"}], "formation_energy_with_fermi_level_at_valence_band_top_eV": {"+1": 1.29, "0": 0.92, "-1": 1.49}, "formation_energy_with_fermi_level_in_mid_gap_eV": 0.42, "growth_for_these_energies": {"favours_the_defect": "most", "chemical_potentials_from_elements_at_0_K_eV": {"Li": -2.4, "Mg": -2.88}, "in_equilibrium_with": ["the phases into which the crystal would decompose, in its place", "solid MgSe from the Materials Project", "solid MgAl₂Se₄ (structure by analogy)", "solid MgSe₂ from the Materials Project", "solid LiAlSe₂ from the Materials Project"]}, "unpaired_electrons": {"0": 1, "-1": 0}}, "structure": {"cell": {"a": 3.873, "c": 16.034}, "sites": [["Mg", "2d", "1/3", "2/3", 0.099], ["Al", "2d", "1/3", "2/3", 0.67], ["Se", "1a", 0, 0, 0], ["Se", "2d", "1/3", "2/3", 0.3956], ["Se", "2d", "1/3", "2/3", 0.8126]], "relaxed_in": "r²SCAN+rVV10", "starting_structure": "a calculated one from the Materials Project"}, "ground_state": {"method": "r²SCAN+rVV10", "program": "our DFT code", "energy_above_hull_meV_per_atom": 17, "magnetic_order": "none"}, "notes_on_the_results": {"notes": ["Aligned by the mean electrostatic potential, HSE06's valence-band top lies 0.30 eV below r²SCAN+rVV10's, and its conduction-band bottom 0.02 eV above r²SCAN+rVV10's, whose gap is 1.81 eV with the supercell's settings. Unless it is said below, a deep level stays put while those edges move, so its depth changes by that edge's shift.", "At the level (0/−1) the hole is localised on a pair of Se that were 3.76 Å apart. Its energy is taken from the orbital that it empties, in the distorted cell with that orbital filled, since r²SCAN would spread it out, and moves with the valence-band top from r²SCAN to HSE06. In our tests holes that spread this far over their neighbours came out 0.2 to 0.3 eV too deep in a cell of the usual size. It isn't known whether the defect can turn positive, since no starting structure put a second hole into the first one's distortion.", "At a charge of −1, it has 6 Se at 2.60 to 2.77 Å, where Mg had 6 Se at 2.65 to 2.74 Å. At a charge of 0 the defect has the localised hole. It is shared by two Se, which close from 3.76 to 3.64 Å and hold 27% of its orbital each.", "These energies put the crystal 17 meV per atom above its competing phases of other formulas, which is within the functional's error, so it is taken as level with them, which narrows the chemical potentials' range or fixes them.", "The following capture's numbers are only for information, and aren't settled, since the carrier is loosely trapped, and in GaN such a one's emission came out 0.8 eV too low. At a charge of 0 the defect can capture an electron from the conduction-band bottom, which frees 1.57 eV. The atoms then move, by 2.1 amu^½ Å in mass-weighted distance, and give 0.39 eV to phonons, so the emission peaks at 1.18 eV. Of that relaxation, 0.16 eV is the correction for the cell's size, mostly for the ions' polarisation beyond it. The motion and its forces are only those within the cell. By the forces that set off that motion, the phonons' mean energy is 37 meV, and so the Huang–Rhys factor is 10. That makes the band 0.28 eV wide at half its height in the cold, and 0.36 eV at 300 K. The two states' parabolas cross 0.91 eV up, which is the classical barrier to capture without light. Any error in HSE06's gap passes into these energies.", "With the Fermi level less than 0.64 eV below the conduction-band bottom its energy is below zero, so it would form until it had pushed the Fermi level back.", "At a charge of +1, where it isn't stable, the last carriers may be the band's own, which only so small a cell holds near the defect. Only the nearest neighbours are listed, so longer bonds may be left out."]}, "run_times": {"this_property": ["Our DFT code, r²SCAN single point, 2 runs (9 atoms): 9 s (72 k-points) and 9 s (225 k-points) on 4 vCPUs (AMD EPYC).", "Our DFT code, r²SCAN single point with band energies, 2 runs (9 atoms, 72 k-points): 9 s (bands at 3 k-points) and 12 s (bands at 55 k-points) on 4 vCPUs (AMD EPYC).", "Our DFT code, HSE06 single point with band energies (9 atoms, 72 k-points, bands at 1 k-point): 37 s on 16 vCPUs (AMD EPYC).", "Our DFT code, r²SCAN single point with band energies (9 atoms, 144 k-points, bands at 4 k-points): 7 s on 4 vCPUs (AMD EPYC).", "Our DFT code, r²SCAN DFPT Γ-point phonons, permittivity and Born charges with their ground state (9 atoms, 98 k-points, 300-point k-mesh for the density and further k-points of its own for the field's response): 44 s on 16 vCPUs (AMD EPYC).", "pydefect, finite-size charge corrections, 17 runs: 2 to 6 s each on 4 vCPUs (AMD EPYC), summing to 67 s.", "Its runs, timed or not, include those on the perfect crystal, and any on an element, but not those behind its hull of competing phases."]}}